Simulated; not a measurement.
{"formula": "Ta2O5", "space_group": "Pmma", "property": "infrared spectrum", "method": {"name": "r²SCAN, from the harmonic vibrations at Γ and the Born charges", "program": "dft", "known_error": "In our tests of r²SCAN on 200 measured infrared and Raman lines of 41 crystals, half of the frequencies were within 1.6% and nine in ten within 7%, soft ones worst, but no intensity was compared with a measurement."}, "notes": ["Only a few kinds of bond are examined in naming a mode's motion, so it may also stretch others.", "The lines are at their harmonic, transverse frequencies, and a negative one is imaginary. Stability away from Γ wasn't calculated. Intensities are areas, averaged over directions and for a mole of the formula as it's written. A relative one has the largest as 100, and is null where symmetry forbids the line. Brackets give the direction of the field that is absorbed. Only the main shares of the kinetic energy are given.", "The values leave out spin–orbit coupling.", "The remaining notes are on the crystal's structure and ground state.", "The gap in r²SCAN is typically 20 to 30% too narrow, by our tests."], "caution": "Some of these results are doubtful; see the notes after them.", "structure": {"cell": {"a": 7.337, "b": 3.841, "c": 6.178}, "sites": [["Ta", "2a", 0, 0, 0], ["Ta", "2e", 0.25, 0, 0.4677], ["O", "2b", 0, 0.5, 0], ["O", "2e", 0.25, 0, 0.1238], ["O", "2f", 0.25, 0.5, 0.4335], ["O", "4i", 0.0644, 0, 0.6871]], "relaxed_in": "r²SCAN", "starting_structure": "a calculated one from the Materials Project"}, "values": {"infrared_active_lines": 21, "strongest_line_cm-1": null, "as_calculated_for_the_unstable_structure": {"strongest_line_cm-1": 143, "its_intensity_km_per_mol": 3853, "total_intensity_km_per_mol": 15737, "highest_polar_longitudinal_frequency_cm-1": 963, "lines": [{"frequency_cm-1": -113, "symmetry": "B3u (∥ a)", "relative_intensity": 1, "raman_active": false, "kinetic_energy": "O 86%"}, {"frequency_cm-1": -87, "symmetry": "B1u (∥ c)", "relative_intensity": 15, "raman_active": false, "kinetic_energy": "O 94%"}, {"frequency_cm-1": -53, "symmetry": "B2u (∥ b)", "relative_intensity": 21, "raman_active": false, "kinetic_energy": "Ta 86%"}, {"frequency_cm-1": -47, "symmetry": "Au", "relative_intensity": null, "raman_active": false, "kinetic_energy": "Ta 99%"}, {"frequency_cm-1": 63, "symmetry": "B2g", "relative_intensity": null, "raman_active": true, "kinetic_energy": "Ta 75%, O 25%"}, {"frequency_cm-1": 70, "symmetry": "B3g", "relative_intensity": null, "raman_active": true, "kinetic_energy": "Ta 99%"}, {"frequency_cm-1": 98, "symmetry": "B3u (∥ a)", "relative_intensity": 11, "raman_active": false, "kinetic_energy": "Ta 74%, O 26%"}, {"frequency_cm-1": 127, "symmetry": "B3u (∥ a)", "relative_intensity": 17, "raman_active": false, "kinetic_energy": "O 63%, Ta 37%"}, {"frequency_cm-1": 143, "symmetry": "B2u (∥ b)", "relative_intensity": 100, "raman_active": false, "kinetic_energy": "O 69%, Ta 31%"}, {"frequency_cm-1": 150, "symmetry": "B1u (∥ c)", "relative_intensity": 31, "raman_active": false, "kinetic_energy": "O 67%, Ta 33%"}, {"frequency_cm-1": 158, "symmetry": "Ag", "relative_intensity": null, "raman_active": true, "kinetic_energy": "Ta 93%"}, {"frequency_cm-1": 185, "symmetry": "B3u (∥ a)", "relative_intensity": 2, "raman_active": false, "kinetic_energy": "O 50%, Ta 50%"}, {"frequency_cm-1": 191, "symmetry": "B3u (∥ a)", "relative_intensity": 0, "raman_active": false, "kinetic_energy": "O 66%, Ta 34%"}, {"frequency_cm-1": 205, "symmetry": "B2g", "relative_intensity": null, "raman_active": true, "kinetic_energy": "O 99%"}, {"frequency_cm-1": 234, "symmetry": "B1u (∥ c)", "relative_intensity": 6, "raman_active": false, "kinetic_energy": "Ta 54%, O 46%"}, {"frequency_cm-1": 240, "symmetry": "B3u (∥ a)", "relative_intensity": 1, "raman_active": false, "kinetic_energy": "O 95%"}, {"frequency_cm-1": 245, "symmetry": "B1u (∥ c)", "relative_intensity": 0, "raman_active": false, "kinetic_energy": "Ta 62%, O 38%"}, {"frequency_cm-1": 265, "symmetry": "Au", "relative_intensity": null, "raman_active": false, "kinetic_energy": "O 100%"}, {"frequency_cm-1": 274, "symmetry": "B3g", "relative_intensity": null, "raman_active": true, "kinetic_energy": "O 99%"}, {"frequency_cm-1": 289, "symmetry": "B1g", "relative_intensity": null, "raman_active": true, "kinetic_energy": "O 100%"}, {"frequency_cm-1": 298, "symmetry": "Ag", "relative_intensity": null, "raman_active": true, "kinetic_energy": "O 94%"}, {"frequency_cm-1": 301, "symmetry": "B2u (∥ b)", "relative_intensity": 0, "raman_active": false, "kinetic_energy": "O 99%"}, {"frequency_cm-1": 311, "symmetry": "B1u (∥ c)", "relative_intensity": 9, "raman_active": false, "kinetic_energy": "O 80%, Ta 20%"}, {"frequency_cm-1": 342, "symmetry": "B1u (∥ c)", "relative_intensity": 0, "raman_active": false, "kinetic_energy": "O 65%, Ta 35%"}, {"frequency_cm-1": 343, "symmetry": "B3g", "relative_intensity": null, "raman_active": true, "kinetic_energy": "O 100%"}, {"frequency_cm-1": 412, "symmetry": "B2g", "relative_intensity": null, "raman_active": true, "kinetic_energy": "O 77%, Ta 23%"}, {"frequency_cm-1": 429, "symmetry": "Ag", "relative_intensity": null, "raman_active": true, "kinetic_energy": "O 100%"}, {"frequency_cm-1": 430, "symmetry": "B1u (∥ c)", "relative_intensity": 17, "raman_active": false, "kinetic_energy": "O 95%", "motion": "stretches Ta–O"}, {"frequency_cm-1": 478, "symmetry": "B2u (∥ b)", "relative_intensity": 11, "raman_active": false, "kinetic_energy": "O 100%", "motion": "stretches Ta–O"}, {"frequency_cm-1": 484, "symmetry": "B3g", "relative_intensity": null, "raman_active": true, "kinetic_energy": "O 99%", "motion": "stretches Ta–O"}, {"frequency_cm-1": 523, "symmetry": "Ag", "relative_intensity": null, "raman_active": true, "kinetic_energy": "O 100%", "motion": "stretches Ta–O"}, {"frequency_cm-1": 526, "symmetry": "Au", "relative_intensity": null, "raman_active": false, "kinetic_energy": "O 100%", "motion": "stretches Ta–O"}, {"frequency_cm-1": 528, "symmetry": "B3u (∥ a)", "relative_intensity": 55, "raman_active": false, "kinetic_energy": "O 97%", "motion": "stretches Ta–O"}, {"frequency_cm-1": 562, "symmetry": "B2u (∥ b)", "relative_intensity": 83, "raman_active": false, "kinetic_energy": "O 100%", "motion": "stretches Ta–O"}, {"frequency_cm-1": 671, "symmetry": "B3u (∥ a)", "relative_intensity": 0, "raman_active": false, "kinetic_energy": "O 99%", "motion": "stretches Ta–O"}, {"frequency_cm-1": 700, "symmetry": "B2g", "relative_intensity": null, "raman_active": true, "kinetic_energy": "O 100%", "motion": "stretches Ta–O"}, {"frequency_cm-1": 789, "symmetry": "B1u (∥ c)", "relative_intensity": 25, "raman_active": false, "kinetic_energy": "O 98%", "motion": "stretches Ta–O"}, {"frequency_cm-1": 858, "symmetry": "Ag", "relative_intensity": null, "raman_active": true, "kinetic_energy": "O 100%", "motion": "stretches Ta–O"}, {"frequency_cm-1": 909, "symmetry": "B2g", "relative_intensity": null, "raman_active": true, "kinetic_energy": "O 99%", "motion": "stretches Ta–O"}]}}, "ground_state": {"method": "r²SCAN", "program": "dft", "energy_above_hull_meV_per_atom": 43, "magnetic_order": "none"}, "notes_on_the_results": {"notes": ["By symmetry, the optical modes are 5Ag + B1g + 5B2g + 4B3g, seen in Raman spectra alone; 8B1u + 5B2u + 8B3u, seen in infrared spectra alone; and 3Au, seen in neither.", "The second strongest line, at 562 cm⁻¹, is 83% as strong as the strongest, so a small error could make them change places. No line or strength counts as a value, since the structure is unstable.", "The Born charges, as means over directions and each element's atoms, are 7.86 for Ta and −3.14 for O. A line's dipole needn't follow from the mean Born charges, since their principal values run from 6.22 to 9.94 for Ta and from −7.67 to −1.12 for O.", "An imaginary frequency means that in r²SCAN the crystal would distort along that vibration. Moving the atoms along the vibration at 113i cm⁻¹ would lower the space group to Pmc2_1.", "The remaining notes are on the crystal's structure and ground state.", "The crystal lies 43 meV per atom above another structure of this formula, one built by analogy with a form of Nb₂O₅, in space group C2/c.", "Another structure of this formula, one from the Materials Project in space group C2/m, lies 29 meV per atom below the crystal."]}, "run_times": {"this_property": ["r²SCAN DFPT Γ-point phonons, permittivity and Born charges with their ground state (14 atoms, 48 k-points, further k-points of its own for the field's response): 26 s on 16 vCPUs (AMD EPYC)."]}}